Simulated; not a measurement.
{"formula": "CuTiVS4", "space_group": "Pmma", "property": "Bader charges", "method": {"name": "r²SCAN, with Bader's analysis of the density", "program": "our DFT code", "known_error": "In our tests on over 100 crystals, our DFT code's and VASP's mean charges of an element differed by 0.01 e in the median, and by about 0.3 e at most, in perchlorates, where our DFT code's match a calculation with all the electrons."}, "notes": ["A Bader charge is not an oxidation state: in a salt it's usually smaller, and in an alloy it also counts how the atoms share the space.", "Our own script averages the atoms' charges, and gives any maximum of the density on a bond between two like atoms of a non-metal or metalloid to those atoms.", "Electrons between the atoms, as in an electride, count as an atom's unless the density has a maximum there.", "The remaining notes are on the crystal's structure and ground state.", "Without a U, r²SCAN can turn an insulating sulfide or selenide with moments into a metal, as r²SCAN did GaV₄S₈ in our tests, though most such metals had no gap in HSE06 either.", "r²SCAN can give a metal moments that are too large, or that the real one lacks, and can choose the wrong order."], "caution": "The crystal's structure or ground state is in some doubt; see the notes after the results.", "values": {"mean_charges_e": {"Cu": 0.62, "Ti": 1.84, "V": 1.53, "S": -1.0}, "mean_basin_volumes_Å3": {"Cu": 13.2, "Ti": 8.9, "V": 9.6, "S": 22.7}}, "structure": {"cell": {"a": 7.035, "b": 6.998, "c": 9.958}, "sites": [["Cu", "2e", 0.25, 0, 0.369], ["Cu", "2f", 0.25, 0.5, 0.1254], ["Ti", "2a", 0, 0, 0], ["Ti", "2d", 0, 0.5, 0.5], ["V", "4k", 0.25, 0.2651, 0.7483], ["S", "4i", 0.0176, 0, 0.7557], ["S", "4j", 0.0065, 0.5, 0.7445], ["S", "4k", 0.25, 0.241, 0.9942], ["S", "4k", 0.25, 0.2598, 0.5032]], "relaxed_in": "r²SCAN", "starting_structure": "a calculated one from the Materials Project"}, "ground_state": {"method": "r²SCAN", "program": "our DFT code", "energy_above_hull_meV_per_atom": 0, "magnetic_order": "ferromagnetic", "kind_of_order_is_decided_in_this_method": false}, "notes_on_the_results": {"notes": ["The remaining notes are on the crystal's structure and ground state.", "The crystal's relaxation began in space group Imma with 14 atoms in the primitive cell, and didn't keep that symmetry.", "The magnetic order is undecided, since the lowest states are too close to rank with confidence."]}, "run_times": {"this_property": ["Our DFT code, r²SCAN single point with Bader charges (56 atoms, 96 k-points, spin-polarised): 7.1 min on 16 vCPUs (AMD EPYC)."]}}